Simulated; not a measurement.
{"series": "RhCp(CO)2* → Rh(cyclo[CCHCHCHCH])(CO)2* + H* (Cp is cyclopentadienyl, C5H5), on the clean faces of conductors", "what_changes": "the face", "about": "These values are gathered from the members' own records, and the series may have further members that aren't given here. A pair of members is compared in the methods that have both. The methods disagree on it if two put it in opposite orders, each by more than any stated margin, and it's otherwise too close to tell if one is within that margin. Signs are counted likewise. A percentage is null where the mean size is within the margin. Agreement between methods doesn't show that they're right.", "quantities": [{"quantity": "the reaction's energy, in eV", "methods_and_checks": ["Plane-wave PAW DFT. rev-vdW-DF2 made the structures and vibrations, from starts that learned potentials proposed, and r²SCAN+rVV10, optB88-vdW and RPBE are single points on those structures. optB88-vdW is close kin to rev-vdW-DF2, so their agreement shows little, and RPBE has no dispersion, so it binds large fragments too weakly. A star marks what is adsorbed. Each fragment is alone in its cell on a clean face, where a film that grows is crowded and rough. Energies are electronic, with no zero-point energy unless they say so. Against 9 binding energies of H, O and small molecules on Ru, Rh and Ir, derived from measurements, the mean absolute error was 0.33 eV (29% of the mean size) in rev-vdW-DF2, 0.49 (43%) in r²SCAN+rVV10, 0.33 (29%) in optB88-vdW and 0.29 (25%) in RPBE. In rev-vdW-DF2, all of them were too strong. RPBE's error is mostly that of NH₃ and two alkanes, which it binds too weakly or not at all. In rev-vdW-DF2, 7 differences between them of over 0.2 eV (0.61 on average) were 25% off, and 100% had the right sign. So rev-vdW-DF2 missed our pass mark (0.2 eV and 25%, with differences under 50% off and 85% right in sign). Trends between faces are barely tested. No measured case had a halogen, a precursor or a large ligand, or was on Mo or a compound. In all 26 whole reactions that were checked against tabulated enthalpies (of metal halides, carbonyls and RuO₄), all four methods put the way from the gaseous precursor to the film too far uphill, by a mean 1.6 to 1.9 eV a molecule (47% to 57% of the mean size). Their spread doesn't show this error, and how it's shared among the steps is unknown."], "members": [{"member": "MnP-type RhSi(011)", "note": "Rh(cyclo[CCHCHCHCH])(CO)2* has a ring that lies on the slab, and holds its Rh by only one carbon, so it's well on the way to splitting.", "rev-vdW-DF2": -0.4, "r²SCAN+rVV10": -0.47, "optB88-vdW": -0.31, "RPBE": -0.14}, {"member": "Rh(100)", "note": "RhCp(CO)2* has a ring that lies on the slab, and holds its Rh by only one carbon, so it's well on the way to splitting. Rh(cyclo[CCHCHCHCH])(CO)2* has a ring that lies on the slab, and holds its Rh by only one carbon, so it's well on the way to splitting.", "rev-vdW-DF2": -0.58, "r²SCAN+rVV10": -0.66, "optB88-vdW": -0.58, "RPBE": -0.64}, {"member": "Rh(111)", "note": "Rh(cyclo[CCHCHCHCH])(CO)2* has a ligand that touches its Rh only by another atom than the usual C, which is 2.71 Å away. Rh(cyclo[CCHCHCHCH])(CO)2* has a ring that lies on the slab, and holds its Rh by only one carbon, so it's well on the way to splitting.", "rev-vdW-DF2": -0.88, "r²SCAN+rVV10": -1.12, "optB88-vdW": -0.66, "RPBE": -0.12}, {"member": "Rh(211)", "note": "RhCp(CO)2* is 0.55 eV higher in rev-vdW-DF2 in the lowest pose found with no bond past the usual limit. Rh(cyclo[CCHCHCHCH])(CO)2* has a ring that lies on the slab, and holds its Rh by only one carbon, so it's well on the way to splitting.", "rev-vdW-DF2": 0.12, "r²SCAN+rVV10": 0.08, "optB88-vdW": 0.16, "RPBE": 0.3}, {"member": "RhAl(110)", "note": "Rh(cyclo[CCHCHCHCH])(CO)2* has a ring that lies on the slab, and holds its Rh by only one carbon, so it's well on the way to splitting.", "rev-vdW-DF2": -0.09, "r²SCAN+rVV10": -0.18, "optB88-vdW": 0.01, "RPBE": 0.45}], "agreement": {"margin": 0.05, "all methods but RPBE": {"on_each_member's_sign": {"agree": 4, "disagree": 0, "too_close_to_tell": 1}, "on_each_pair's_order": {"agree": 10, "disagree": 0}}, "all methods": {"on_each_member's_sign": {"agree": 4, "disagree": 1}, "on_each_pair's_order": {"agree": 7, "disagree": 2, "too_close_to_tell": 1}}, "r²SCAN+rVV10 against rev-vdW-DF2": {"on_each_member's_sign": {"agree": 5, "disagree": 0}, "on_each_pair's_order": {"agree": 10, "disagree": 0}, "mean_difference": -0.104, "mean_absolute_difference_as_percent_of_the_mean_size": 25.1, "mean_absolute_difference_in_changes_between_members_as_percent_of_their_mean_size": 16.9}, "optB88-vdW against rev-vdW-DF2": {"on_each_member's_sign": {"agree": 4, "disagree": 0, "too_close_to_tell": 1}, "on_each_pair's_order": {"agree": 10, "disagree": 0}, "mean_difference": 0.09, "mean_absolute_difference_as_percent_of_the_mean_size": 21.7, "mean_absolute_difference_in_changes_between_members_as_percent_of_their_mean_size": 20.1}, "RPBE against rev-vdW-DF2": {"on_each_member's_sign": {"agree": 4, "disagree": 1}, "on_each_pair's_order": {"agree": 7, "disagree": 2, "too_close_to_tell": 1}, "mean_difference": 0.336, "mean_absolute_difference_as_percent_of_the_mean_size": 87.0, "mean_absolute_difference_in_changes_between_members_as_percent_of_their_mean_size": 80.3}}}, {"quantity": "the barrier, as the rise from the reactants to the highest of them, the top and the products, in eV", "methods_and_checks": ["Plane-wave PAW DFT. rev-vdW-DF2 made the structures and vibrations, from starts that learned potentials proposed, and r²SCAN+rVV10, optB88-vdW and RPBE are single points on those structures. optB88-vdW is close kin to rev-vdW-DF2, so their agreement shows little, and RPBE has no dispersion, so it binds large fragments too weakly. A star marks what is adsorbed. Each fragment is alone in its cell on a clean face, where a film that grows is crowded and rough. Energies are electronic, with no zero-point energy unless they say so. Against 15 barriers of small molecules on Ru, Rh, Ir and NiAl, derived from measurements (three are those of functionals that match molecular beams, one of them RPBE), the mean absolute error was 0.41 eV (46% of the mean size) in rev-vdW-DF2, 0.50 (55%) in r²SCAN+rVV10, 0.35 (39%) in optB88-vdW and 0.16 (18%) in RPBE. On average rev-vdW-DF2 put the 7 from the gas 0.56 eV (77%) too low, the 5 splittings on the surface 0.29 eV (31%) too low and the 3 recombinations 0.28 eV (22%) too high. In rev-vdW-DF2, 29 differences between them of over 0.2 eV (0.87 on average) were 58% off, and 86% had the right sign. So rev-vdW-DF2 missed our pass mark (0.2 eV and 25%, with differences under 50% off and 85% right in sign). RPBE met it. Trends between faces are barely tested. No measured case had a halogen, a precursor or a large ligand, or was on Mo or a silicide. In all 26 whole reactions that were checked against tabulated enthalpies (of metal halides, carbonyls and RuO₄), all four methods put the way from the gaseous precursor to the film too far uphill, by a mean 1.6 to 1.9 eV a molecule (47% to 57% of the mean size). Their spread doesn't show this error, and how it's shared among the steps is unknown."], "members": [{"member": "MnP-type RhSi(011)", "note": "Rh(cyclo[CCHCHCHCH])(CO)2* has a ring that lies on the slab, and holds its Rh by only one carbon, so it's well on the way to splitting.", "rev-vdW-DF2": 1.4, "r²SCAN+rVV10": 1.5, "optB88-vdW": 1.45, "RPBE": 1.5}, {"member": "Rh(100)", "note": "RhCp(CO)2* has a ring that lies on the slab, and holds its Rh by only one carbon, so it's well on the way to splitting. Rh(cyclo[CCHCHCHCH])(CO)2* has a ring that lies on the slab, and holds its Rh by only one carbon, so it's well on the way to splitting.", "rev-vdW-DF2": 0.5, "r²SCAN+rVV10": 0.47, "optB88-vdW": 0.53, "RPBE": 0.37}, {"member": "Rh(111)", "note": "Rh(cyclo[CCHCHCHCH])(CO)2* has a ligand that touches its Rh only by another atom than the usual C, which is 2.71 Å away. Rh(cyclo[CCHCHCHCH])(CO)2* has a ring that lies on the slab, and holds its Rh by only one carbon, so it's well on the way to splitting. On PET-MAD the molecule broke as it landed in 7 of 64 tries, so it probably also has a faster way to split than this one.", "rev-vdW-DF2": 0.53, "r²SCAN+rVV10": 0.44, "optB88-vdW": 0.75, "RPBE": 1.17}, {"member": "Rh(211)", "note": "RhCp(CO)2* is 0.55 eV higher in rev-vdW-DF2 in the lowest pose found with no bond past the usual limit. Rh(cyclo[CCHCHCHCH])(CO)2* has a ring that lies on the slab, and holds its Rh by only one carbon, so it's well on the way to splitting. On PET-MAD the molecule broke as it landed in 20 of 112 tries, so it probably also has a faster way to split than this one.", "rev-vdW-DF2": 0.51, "r²SCAN+rVV10": 0.52, "optB88-vdW": 0.56, "RPBE": 0.59}, {"member": "RhAl(110)", "note": "Rh(cyclo[CCHCHCHCH])(CO)2* has a ring that lies on the slab, and holds its Rh by only one carbon, so it's well on the way to splitting.", "rev-vdW-DF2": 0.75, "r²SCAN+rVV10": 0.72, "optB88-vdW": 0.88, "RPBE": 1.03}], "agreement": {"margin": 0.05, "all methods but RPBE": {"on_each_member's_sign": {"agree": 5, "disagree": 0}, "on_each_pair's_order": {"agree": 7, "disagree": 1, "too_close_to_tell": 2}}, "all methods": {"on_each_member's_sign": {"agree": 5, "disagree": 0}, "on_each_pair's_order": {"agree": 6, "disagree": 2, "too_close_to_tell": 2}}, "r²SCAN+rVV10 against rev-vdW-DF2": {"on_each_member's_sign": {"agree": 5, "disagree": 0}, "on_each_pair's_order": {"agree": 7, "disagree": 0, "too_close_to_tell": 3}, "mean_difference": -0.008, "mean_absolute_difference_as_percent_of_the_mean_size": 7.0, "mean_absolute_difference_in_changes_between_members_as_percent_of_their_mean_size": 20.6}, "optB88-vdW against rev-vdW-DF2": {"on_each_member's_sign": {"agree": 5, "disagree": 0}, "on_each_pair's_order": {"agree": 7, "disagree": 0, "too_close_to_tell": 3}, "mean_difference": 0.096, "mean_absolute_difference_as_percent_of_the_mean_size": 13.0, "mean_absolute_difference_in_changes_between_members_as_percent_of_their_mean_size": 22.5}, "RPBE against rev-vdW-DF2": {"on_each_member's_sign": {"agree": 5, "disagree": 0}, "on_each_pair's_order": {"agree": 6, "disagree": 1, "too_close_to_tell": 3}, "mean_difference": 0.194, "mean_absolute_difference_as_percent_of_the_mean_size": 33.3, "mean_absolute_difference_in_changes_between_members_as_percent_of_their_mean_size": 85.3}}}]}